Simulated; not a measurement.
{"formula": "SrLaPd10", "space_group": "Pmmm", "property": "orbital make-up of the electronic states", "method": {"name": "r²SCAN, with Löwdin's projections of the states", "program": "our DFT code", "known_error": "In our tests on 61 crystals, our DFT code and VASP agreed within 0.05 eV on a centre and 1 point on a share nine times in ten, but another choice of orbitals often changes a share by 10 to 60% of itself, and typically moves a centre by 0.1 eV, or by 0.3 for an early metal's d and 0.7 for a metal's p."}, "notes": ["Our DFT code projects the states on free atoms' orbitals, made orthogonal by Löwdin's method, and our own script averages over energy, so counts and shares are approximate.", "A shell's centre is the mean energy of the middle 80% of its filled states, over all its element's atoms, and its marks are the means around their 10% and 90% points. Its count includes its share of the bonds, so a formally empty shell has one too.", "Energies are from the Fermi level, and states are counted down to −12 eV, or −17 for La 5d. A shell may have gaps between its marks, so its centre is a mean and needn't be a level. Weight in a distant band can pull a mark far out, and the centre too.", "Densities of states are of both spins, and are converged to about 5%, except beside narrow peaks and in dips. Those at the Fermi level are averaged over about 0.1 eV, so beside a steep edge they take in its tail.", "The rest of the states lies in shells that aren't named, such as most elements' outer s, or in no orbital, as between the atoms. Most metals' empty p shells aren't projected on, so their neighbours' counts and shares take in part of that weight.", "The empty d shell of Sr is projected on for the shares, and not for the counts.", "The d shells of Sr and La are wide enough to take in part of the neighbours' states, so their weight in the filled states and at the Fermi level can be too high.", "The f shell of La is empty in the free atom, so its count is mixed in from other states, and its weight in the filled states and at the Fermi level depends much on the projection."], "values": {"filled_shells": {"La 5d": {"electrons_per_atom": 1.8, "centre_eV": -2.7, "lower_mark_eV": -4.5, "upper_mark_eV": -0.7}, "La 4f": {"electrons_per_atom": 0.2, "centre_eV": -2.04, "lower_mark_eV": -4.0, "upper_mark_eV": -0.6}, "Pd 4d": {"electrons_per_atom": 9.3, "centre_eV": -2.55, "lower_mark_eV": -4.3, "upper_mark_eV": -0.8}}, "states_at_the_fermi_level_per_eV_per_atom": 0.92, "mean_states_per_eV_per_atom_in_ranges_from_the_fermi_level": {"−1.5 to 0 eV": 1.59, "−0.3 to 0 eV": 0.87, "0 to 0.3 eV": 0.75, "0 to 1.5 eV": 0.38}, "shares_at_the_fermi_level_percent": {"Pd 4d": 86, "La 5d": 2, "Sr 4d": 2, "the rest": 10}, "states_at_the_fermi_level_per_eV_per_atom_of_its_element": {"Sr 4d": 0.17, "La 5d": 0.21, "La 4f": 0.03, "Pd 4d": 0.96}}, "structure": {"cell": {"a": 4.43, "b": 5.386, "c": 9.304}, "sites": [["Sr", "1a", 0, 0, 0], ["La", "1g", 0, 0.5, 0.5], ["Pd", "1d", 0.5, 0, 0.5], ["Pd", "1f", 0.5, 0.5, 0], ["Pd", "2q", 0, 0, 0.3374], ["Pd", "2r", 0, 0.5, 0.1721], ["Pd", "4v", 0.5, 0.251, 0.2522]], "relaxed_in": "r²SCAN", "starting_structure": "a calculated one from the Alexandria database"}, "ground_state": {"method": "r²SCAN", "program": "our DFT code", "energy_above_hull_meV_per_atom": 0, "magnetic_order": "none"}, "notes_on_the_results": {"notes": ["Within 1.5 eV of the Fermi level the density of states, per eV and atom and averaged over about 0.1 eV, is highest (3.14) at −1.35 eV. It stays above half of that from −2.53 to −0.93 eV, which reaches beyond those 1.5 eV. Within 1.5 eV of the Fermi level it is lowest (0.25) at +0.40 eV."]}, "run_times": {"this_property": ["Our DFT code, r²SCAN single point with density of states, 2 runs (12 atoms, 224 k-points, 1,260-point k-mesh for the density of states): 43 to 44 s each on 16 vCPUs (AMD EPYC).", "Of these, the runs added for the analysis of the shells (methods run: r²SCAN) used 12 vCPU-minutes.", "Of these, the runs added for the analysis of the Fermi level (methods run: r²SCAN) used 11 vCPU-minutes.", "A calculation may also rest on runs that weren't added for it."]}}